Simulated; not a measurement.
{"formula": "K4BiNp3O12", "space_group": "C2/m", "property": "band gap", "method": {"name": "HSE06, without phonons or spin–orbit coupling", "program": "dft", "known_error": "We have no test on such magnets, and in our tests on four magnetic dioxides of actinides HSE06 missed the measured gap by 0.3 eV on average."}, "notes": ["Spin–orbit coupling, which is left out, may narrow this gap.", "In our tests on 266 insulators with bismuth, it took 0.45 eV off the gap in the median, and up to 1.7.", "HSE06 with spin–orbit coupling isn't set up here for magnets.", "The remaining notes are on the crystal's structure and ground state.", "A partly filled 5f shell has several states in r²SCAN, and a calculation can end in one that is up to 0.1 eV per atom above the lowest, with another gap and another ranking of the magnetic orders. An order of the 5f electrons can distort a crystal far more here than it really does: in our tests it strained a cubic one by 3.5%.", "The ground state's moments on neptunium are the spins alone, without the orbital moments that spin–orbit coupling brings. The real moments on neptunium, and their order, may be quite different, or they may vanish.", "r²SCAN puts the filled 5f levels of neptunium too high and the empty ones too low, so the real gap may be much wider than r²SCAN's, as it was by 1.5 to 2 eV in our tests of three dioxides.", "The ground state's band edges weren't searched for again with spin–orbit coupling, so its gap with that may be too wide. The ground state's two gaps alone don't show whether spin–orbit coupling has inverted the bands.", "r²SCAN can choose the wrong magnetic order, or give one to a crystal that really has none."], "caution": "The crystal's structure or ground state is in some doubt; see the notes after the results.", "values": {"band_gap_eV": 2.81, "gap_type": null, "least_direct_gap_eV": null, "band_gap_with_spin_orbit_eV": null}, "structure": {"cell": {"a": 12.136, "b": 8.611, "c": 8.581, "beta": 134.86}, "sites": [["K", "4e", 0.25, 0.25, 0], ["K", "4f", 0.25, 0.25, 0.5], ["Bi", "2a", 0, 0, 0], ["Np", "2b", 0, 0.5, 0], ["Np", "2c", 0, 0, 0.5], ["Np", "2d", 0, 0.5, 0.5], ["O", "4g", 0, 0.268, 0], ["O", "4h", 0, 0.2605, 0.5], ["O", "4i", 0.0106, 0, 0.74], ["O", "4i", 0.2588, 0, 0.7499], ["O", "4i", 0.2679, 0, 0.2771], ["O", "4i", 0.4907, 0, 0.2399]], "relaxed_in": "r²SCAN", "starting_structure": "a calculated one from the Alexandria database"}, "ground_state": {"method": "r²SCAN", "program": "dft", "energy_above_hull_meV_per_atom": 2, "band_gap_eV": 0.96, "band_gap_with_spin_orbit_eV": 0.49, "magnetic_order": "antiferromagnetic", "kind_of_order_is_decided_in_this_method": false}, "notes_on_the_results": {"notes": ["Whether the gap is direct is left open, since the calculated cell, of 40 atoms, is nearly 8 copies of a smaller one, whose bands it folds together.", "The remaining notes are on the crystal's structure and ground state.", "The crystal's relaxation began in space group Im-3m with 20 atoms in the primitive cell, and didn't keep that symmetry.", "The magnetic order is undecided, since the lowest states are too close to rank with confidence.", "Against the structure on which the magnetic orders were first compared, the lowest one's relaxation shifts atoms by up to 0.09 Å."]}, "run_times": {"this_property": ["HSE06 single point with band energies, with its SCF unconverged (40 atoms, 16 k-points, bands at 5 k-points, spin-polarised): 6.3 min on 32 vCPUs (Intel Xeon).", "HSE06 single point with band energies, 2 runs (40 atoms, 16 k-points, bands at 5 k-points, spin-polarised): 30 to 32 min each on 32 vCPUs (Intel Xeon).", "PBEsol+U single point, 4 runs (40 atoms, 4 k-points, spin-polarised): 44 s to 1.7 min each on 4 vCPUs (Intel Xeon), summing to 4.6 min.", "PBEsol+U single point (40 atoms, 4 k-points, spin-polarised): 4.2 min on 16 vCPUs (Intel Xeon).", "PBEsol+U search for the lowest filling of the orbitals (40 atoms, 4 k-points, spin-polarised, light settings): 7.0 min on 4 vCPUs (Intel Xeon).", "Together these used 38 vCPU-hours."]}}